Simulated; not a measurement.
{"formula": "MgCd2ZnTe4", "space_group": "I-4", "property": "surface energy and band edges", "of": {"face": "(0 0 1)", "terminations": ["Mg (out of MgCd), with 2 Te at 1.65 Å beneath it as cut", "Cd (out of MgCd), with 2 Te at 1.65 Å beneath it as cut"]}, "method": {"name": "r²SCAN+rVV10 on a slab, with HSE06 for the band edges that are marked so", "program": "dft", "known_error": "In our tests on ten faces, ionisation energies were on average 0.4 eV off in HSE06 and 0.8 in r²SCAN, and up to 1.1 and 1.7 too low (MgO), and seven faces' affinities 0.3 and 0.4 eV off on average, and up to 0.9 and 1.2; the surface energy is untested."}, "notes": ["Those differ slightly, which adds to the error of any difference between the runs, and can by itself fail a check.", "The band edges are the crystal's own, and leave out the face's states in the gap, which either side may hold.", "The cut shares one plane's atoms unevenly between the two sides, and a face that ends in a whole plane can have very different values.", "The cut breaks 4.9 Cd–Te (2.82 Å) and 4.9 Mg–Te (2.77 Å) bonds per nm², for the two new faces together.", "The slab's two sides differ, so its energy and stress are their means, and any pair of numbers is in the order of the terminations.", "The slab is bare and stoichiometric. A learned potential (PET-OMat) chose its cut and starting positions, from which r²SCAN+rVV10 relaxed it, with its middle held. A reconstruction may have been missed.", "The remaining notes are on the crystal's structure and ground state.", "The gap in r²SCAN+rVV10 is typically 20 to 30% too narrow, by our tests.", "With spin–orbit coupling a gap in r²SCAN+rVV10 is usually too narrow, so it needn't be nearer the real one than the gap without."], "caution": "Some of these results are doubtful; see the notes after them.", "values": {"mean_surface_energy_J_per_m2": 0.55, "ionisation_energy_eV": [6.53, 5.42], "electron_affinity_eV": [4.78, 3.67], "ionisation_energy_hse06_eV": [6.79, 5.62], "electron_affinity_hse06_eV": [4.65, 3.48], "filled_surface_states_above_valence_top_eV": 0.48, "mean_tensile_surface_stress_averaged_over_directions_N_per_m": 0.0, "outer_atoms_move_out_from_slab_middle_A": [{"Mg": -2.59}, {"Cd": -1.44}]}, "structure": {"cell": {"a": 6.387, "c": 12.766}, "sites": [["Mg", "2a", 0, 0, 0], ["Cd", "2b", 0, 0, 0.5], ["Cd", "2c", 0, 0.5, 0.25], ["Zn", "2d", 0, 0.5, 0.75], ["Te", "8g", 0.2345, 0.2593, 0.8711]], "relaxed_in": "r²SCAN+rVV10", "starting_structure": "a calculated one from the Open Quantum Materials Database", "slab": {"atoms": 24, "thickness_A": 19.1, "surface_cell": {"a": 6.39, "b": 6.39, "gamma": 90.0}}}, "ground_state": {"method": "r²SCAN+rVV10", "program": "dft", "energy_above_hull_meV_per_atom": 8, "magnetic_order": "none"}, "notes_on_the_results": {"notes": ["Relaxing moves Mg atoms by up to 2.6 Å, so the values are of a face that has rearranged, and may no longer end as it was cut.", "The values leave out spin–orbit coupling, which takes the crystal's gap from 1.75 to 1.49 eV, and can move both band edges.", "Another cut of this face gives 0.67 J/m², as the mean of its two sides."]}, "run_times": {"this_property": ["The learned potential PET-OMat, first guess at the structure, which DFT may not use (8 atoms): 8 s on 4 vCPUs (AMD EPYC).", "The learned potential PET-OMat, screening and relaxations of candidate slabs, 3 runs (at most 128 atoms): from 44 s (1 face) to 3.8 min (14 faces) on 16 vCPUs (AMD EPYC), summing to 5.8 min.", "r²SCAN+rVV10 single point, 12 runs: from 19 s (24 atoms, 16 k-points, cell with vacuum) to 2.6 min (48 atoms, 36 k-points, cell with vacuum) on 16 vCPUs, summing to 12 min.", "r²SCAN+rVV10 single point, 7 runs: from 6 s (8 atoms, 4×4×4 k-mesh) to 34 s (16 atoms, 36 k-points) on 4 vCPUs, summing to 2.6 min.", "r²SCAN+rVV10 relaxation in a fixed cell, 5 runs (cell with vacuum): from 24 s (40 atoms, 3 k-points, 4 steps) to 87 s (64 atoms, 3 k-points, 5 steps) on 16 vCPUs (AMD EPYC), summing to 4.3 min.", "r²SCAN+rVV10 relaxation in a fixed cell (16 atoms, 9 k-points, cell with vacuum, 6 steps): 53 s on 4 vCPUs (AMD EPYC 9R14).", "r²SCAN+rVV10 single point with band energies, 3 runs (cell with vacuum): from 39 s (24 atoms, 16 k-points, bands at 20 k-points) to 3.0 min (64 atoms, 8 k-points, bands at 11 k-points) on 16 vCPUs (AMD EPYC), summing to 5.1 min.", "r²SCAN+rVV10 single point with band energies (8 atoms, 32 k-points, bands at 1 k-point): 7 s on 4 vCPUs (AMD EPYC).", "HSE06 single point with band energies (8 atoms, 32 k-points, bands at 1 k-point): 17 s on 16 vCPUs (AMD EPYC).", "HSE06 single point, 4 runs (cell with vacuum): from 3.8 min (16 atoms, 4 k-points) to 30 min (32 atoms, 4 k-points) on 16 vCPUs (AMD EPYC), summing to 57 min.", "r²SCAN+rVV10 relaxation in a fixed cell, 2 runs (4 k-points, cell with vacuum): 3.6 min (32 atoms, 5 steps) and 15 min (48 atoms, 9 steps) on 16 vCPUs (AMD EPYC).", "r²SCAN+rVV10 single point, 3 runs (cell with vacuum): from 79 s (32 atoms, 4 k-points) to 4.9 min (48 atoms, 9 k-points) on 16 vCPUs (AMD EPYC), summing to 8.0 min.", "r²SCAN+rVV10 single point with band energies (48 atoms, 9 k-points, bands at 14 k-points, cell with vacuum): 8.6 min on 16 vCPUs (AMD EPYC).", "Together these used 32 vCPU-hours.", "These runs were for 4 cuts of its faces together."]}}